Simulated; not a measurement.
{"series": "NH₃ splitting across Ga–O in amorphous films", "what_changes": "the film", "about": "These values are gathered from the members' own records, and the series may have further members that aren't given here. A pair of members is compared in the methods that have both. The methods disagree on it if two put it in opposite orders, each by more than any stated margin, and it's otherwise too close to tell if one is within that margin. Signs are counted likewise. A percentage is null where the mean size is within the margin. Agreement between methods doesn't show that they're right.", "quantities": [{"quantity": "the lowest top over the free gas, in eV", "methods_and_checks": ["Plane-wave PAW DFT in VASP 6.6.1, at Γ, in periodic amorphous cells with no surface, which a learned potential quenched or annealed and DFT relaxed. The learned potential PET-MAD searched the bonds, and r²SCAN+rVV10 repeated a few. The other methods are single points at its structures. A molecule H–Y splits across a bond M–X, to give M–Y and X–H. It reacts, with no second one to help it, and energies have no zero-point term. A top is a path's highest saddle, and its barrier counts from the lowest minimum found before it, inside the film. A lowest value is among the few bonds that DFT repeated, and a typical one is a mean over about three near the potential's median. Energies over the free gas include the strain of making room in a cell of fixed volume, which a surface would spare, and which can outweigh the bonds' own energies in a dense film or for a large molecule. At a metal, Y usually ends among several cations, of which M is only one and needn't be the nearest, so a film's different bonds can give much the same products. In a silicate X may have no second Si, so that the reaction there cuts no bridge between two Si. These reactions missed our thin check against measurements: the lowest energies of reaction were about 1.1 eV (530%) too low, the measured ones lay between our lowest and typical ones, and one of three orders was wrong. In small molecules all four functionals put such tops about 0.2 eV (15%) under CCSD(T)'s, so their agreement doesn't bound the error. A typical value is also unsure by about 0.2 eV (11 to 27%), from the choice of bonds. In films with a metal, a harder search moved values by up to 0.4 eV (about half their size), and a large molecule's typical ones by far more."], "members": [{"member": "amorphous Ga₂O₃", "note": "M and X stay bonded. With the gas taken from the path's start, the film relaxes to a form 0.20 eV over its first, so energies over the bare film may be too high by as much, and the barrier off by as much.", "r²SCAN+rVV10": -0.32, "r²SCAN": 0.03, "rev-vdW-DF2": -0.14, "PBE0-D3(BJ)": -0.21}, {"member": "amorphous InGaZnO₄", "r²SCAN+rVV10": 0.17, "r²SCAN": 0.52, "rev-vdW-DF2": 0.42, "PBE0-D3(BJ)": 0.26}], "agreement": {"margin": 0.1, "all methods": {"on_each_member's_sign": {"agree": 1, "disagree": 0, "too_close_to_tell": 1}, "on_each_pair's_order": {"agree": 1, "disagree": 0}}, "r²SCAN against r²SCAN+rVV10": {"on_each_member's_sign": {"agree": 1, "disagree": 0, "too_close_to_tell": 1}, "on_each_pair's_order": {"agree": 1, "disagree": 0}, "mean_difference": 0.35, "mean_absolute_difference_as_percent_of_the_mean_size": 142.9, "mean_absolute_difference_in_changes_between_members_as_percent_of_their_mean_size": 0.0}, "rev-vdW-DF2 against r²SCAN+rVV10": {"on_each_member's_sign": {"agree": 2, "disagree": 0}, "on_each_pair's_order": {"agree": 1, "disagree": 0}, "mean_difference": 0.215, "mean_absolute_difference_as_percent_of_the_mean_size": 87.8, "mean_absolute_difference_in_changes_between_members_as_percent_of_their_mean_size": 14.3}, "PBE0-D3(BJ) against r²SCAN+rVV10": {"on_each_member's_sign": {"agree": 2, "disagree": 0}, "on_each_pair's_order": {"agree": 1, "disagree": 0}, "mean_difference": 0.1, "mean_absolute_difference_as_percent_of_the_mean_size": 40.8, "mean_absolute_difference_in_changes_between_members_as_percent_of_their_mean_size": 4.1}}}, {"quantity": "the barrier at the bond with the lowest top, in eV", "methods_and_checks": ["Plane-wave PAW DFT in VASP 6.6.1, at Γ, in periodic amorphous cells with no surface, which a learned potential quenched or annealed and DFT relaxed. The learned potential PET-MAD searched the bonds, and r²SCAN+rVV10 repeated a few. The other methods are single points at its structures. A molecule H–Y splits across a bond M–X, to give M–Y and X–H. It reacts, with no second one to help it, and energies have no zero-point term. A top is a path's highest saddle, and its barrier counts from the lowest minimum found before it, inside the film. A lowest value is among the few bonds that DFT repeated, and a typical one is a mean over about three near the potential's median. Energies over the free gas include the strain of making room in a cell of fixed volume, which a surface would spare, and which can outweigh the bonds' own energies in a dense film or for a large molecule. At a metal, Y usually ends among several cations, of which M is only one and needn't be the nearest, so a film's different bonds can give much the same products. In a silicate X may have no second Si, so that the reaction there cuts no bridge between two Si. These reactions missed our thin check against measurements: the lowest energies of reaction were about 1.1 eV (530%) too low, the measured ones lay between our lowest and typical ones, and one of three orders was wrong. In small molecules all four functionals put such tops about 0.2 eV (15%) under CCSD(T)'s, so their agreement doesn't bound the error. A typical value is also unsure by about 0.2 eV (11 to 27%), from the choice of bonds. In films with a metal, a harder search moved values by up to 0.4 eV (about half their size), and a large molecule's typical ones by far more."], "members": [{"member": "amorphous Ga₂O₃", "note": "M and X stay bonded. With the gas taken from the path's start, the film relaxes to a form 0.20 eV over its first, so energies over the bare film may be too high by as much, and the barrier off by as much.", "r²SCAN+rVV10": 0.85, "r²SCAN": 0.86, "rev-vdW-DF2": 0.91, "PBE0-D3(BJ)": 0.89}, {"member": "amorphous InGaZnO₄", "r²SCAN+rVV10": 1.04, "r²SCAN": 1.04, "rev-vdW-DF2": 1.03, "PBE0-D3(BJ)": 1.1}], "agreement": {"margin": 0.1, "all methods": {"on_each_member's_sign": {"agree": 2, "disagree": 0}, "on_each_pair's_order": {"agree": 1, "disagree": 0}}, "r²SCAN against r²SCAN+rVV10": {"on_each_member's_sign": {"agree": 2, "disagree": 0}, "on_each_pair's_order": {"agree": 1, "disagree": 0}, "mean_difference": 0.005, "mean_absolute_difference_as_percent_of_the_mean_size": 0.5, "mean_absolute_difference_in_changes_between_members_as_percent_of_their_mean_size": 5.3}, "rev-vdW-DF2 against r²SCAN+rVV10": {"on_each_member's_sign": {"agree": 2, "disagree": 0}, "on_each_pair's_order": {"agree": 1, "disagree": 0}, "mean_difference": 0.025, "mean_absolute_difference_as_percent_of_the_mean_size": 3.7, "mean_absolute_difference_in_changes_between_members_as_percent_of_their_mean_size": 36.8}, "PBE0-D3(BJ) against r²SCAN+rVV10": {"on_each_member's_sign": {"agree": 2, "disagree": 0}, "on_each_pair's_order": {"agree": 1, "disagree": 0}, "mean_difference": 0.05, "mean_absolute_difference_as_percent_of_the_mean_size": 5.3, "mean_absolute_difference_in_changes_between_members_as_percent_of_their_mean_size": 10.5}}}, {"quantity": "the lowest energy of reaction, in eV", "methods_and_checks": ["Plane-wave PAW DFT in VASP 6.6.1, at Γ, in periodic amorphous cells with no surface, which a learned potential quenched or annealed and DFT relaxed. The learned potential PET-MAD searched the bonds, and r²SCAN+rVV10 repeated a few. The other methods are single points at its structures. A molecule H–Y splits across a bond M–X, to give M–Y and X–H. It reacts, with no second one to help it, and energies have no zero-point term. A top is a path's highest saddle, and its barrier counts from the lowest minimum found before it, inside the film. A lowest value is among the few bonds that DFT repeated, and a typical one is a mean over about three near the potential's median. Energies over the free gas include the strain of making room in a cell of fixed volume, which a surface would spare, and which can outweigh the bonds' own energies in a dense film or for a large molecule. At a metal, Y usually ends among several cations, of which M is only one and needn't be the nearest, so a film's different bonds can give much the same products. In a silicate X may have no second Si, so that the reaction there cuts no bridge between two Si. These reactions missed our thin check against measurements: the lowest energies of reaction were about 1.1 eV (530%) too low, the measured ones lay between our lowest and typical ones, and one of three orders was wrong. In small molecules all four functionals put such tops about 0.2 eV (15%) under CCSD(T)'s, so their agreement doesn't bound the error. A typical value is also unsure by about 0.2 eV (11 to 27%), from the choice of bonds. In films with a metal, a harder search moved values by up to 0.4 eV (about half their size), and a large molecule's typical ones by far more."], "members": [{"member": "amorphous Ga₂O₃", "note": "M and X stay bonded. With the gas taken from the path's start, the film relaxes to a form 0.20 eV over its first, so energies over the bare film may be too high by as much, and the barrier off by as much.", "r²SCAN+rVV10": -1.18, "r²SCAN": -0.83, "rev-vdW-DF2": -0.97, "PBE0-D3(BJ)": -1.07}, {"member": "amorphous InGaZnO₄", "note": "M and X stay bonded. With the gas taken from the path's start, the film relaxes to a form 0.11 eV over its first, so energies over the bare film may be too high by as much, and the barrier off by as much.", "r²SCAN+rVV10": -0.22, "r²SCAN": 0.12, "rev-vdW-DF2": 0.18, "PBE0-D3(BJ)": -0.31}], "agreement": {"margin": 0.1, "all methods": {"on_each_member's_sign": {"agree": 1, "disagree": 1}, "on_each_pair's_order": {"agree": 1, "disagree": 0}}, "r²SCAN against r²SCAN+rVV10": {"on_each_member's_sign": {"agree": 1, "disagree": 1}, "on_each_pair's_order": {"agree": 1, "disagree": 0}, "mean_difference": 0.345, "mean_absolute_difference_as_percent_of_the_mean_size": 49.3, "mean_absolute_difference_in_changes_between_members_as_percent_of_their_mean_size": 1.0}, "rev-vdW-DF2 against r²SCAN+rVV10": {"on_each_member's_sign": {"agree": 1, "disagree": 1}, "on_each_pair's_order": {"agree": 1, "disagree": 0}, "mean_difference": 0.305, "mean_absolute_difference_as_percent_of_the_mean_size": 43.6, "mean_absolute_difference_in_changes_between_members_as_percent_of_their_mean_size": 19.8}, "PBE0-D3(BJ) against r²SCAN+rVV10": {"on_each_member's_sign": {"agree": 2, "disagree": 0}, "on_each_pair's_order": {"agree": 1, "disagree": 0}, "mean_difference": 0.01, "mean_absolute_difference_as_percent_of_the_mean_size": 14.3, "mean_absolute_difference_in_changes_between_members_as_percent_of_their_mean_size": 20.8}}}, {"quantity": "a typical top over the free gas, in eV", "methods_and_checks": ["Plane-wave PAW DFT in VASP 6.6.1, at Γ, in periodic amorphous cells with no surface, which a learned potential quenched or annealed and DFT relaxed. The learned potential PET-MAD searched the bonds, and r²SCAN+rVV10 repeated a few. The other methods are single points at its structures. A molecule H–Y splits across a bond M–X, to give M–Y and X–H. It reacts, with no second one to help it, and energies have no zero-point term. A top is a path's highest saddle, and its barrier counts from the lowest minimum found before it, inside the film. A lowest value is among the few bonds that DFT repeated, and a typical one is a mean over about three near the potential's median. Energies over the free gas include the strain of making room in a cell of fixed volume, which a surface would spare, and which can outweigh the bonds' own energies in a dense film or for a large molecule. At a metal, Y usually ends among several cations, of which M is only one and needn't be the nearest, so a film's different bonds can give much the same products. In a silicate X may have no second Si, so that the reaction there cuts no bridge between two Si. These reactions missed our thin check against measurements: the lowest energies of reaction were about 1.1 eV (530%) too low, the measured ones lay between our lowest and typical ones, and one of three orders was wrong. In small molecules all four functionals put such tops about 0.2 eV (15%) under CCSD(T)'s, so their agreement doesn't bound the error. A typical value is also unsure by about 0.2 eV (11 to 27%), from the choice of bonds. In films with a metal, a harder search moved values by up to 0.4 eV (about half their size), and a large molecule's typical ones by far more."], "members": [{"member": "amorphous Ga₂O₃", "note": "It's over 3 bonds. M and X stay bonded at 2 of them. A doubt at one of them: With the gas taken from the path's start, the film relaxes to a form 0.30 eV over its first, so energies over the bare film may be too high by as much, and the barrier off by as much. The path's own end is only 0.04 eV under its top, so the way on to the products' lowest form may pass higher. A doubt at one of them: With the gas taken from the path's start, the film relaxes to a form 0.30 eV over its first, so energies over the bare film may be too high by as much, and the barrier off by as much.", "r²SCAN+rVV10": 2.16, "r²SCAN": 2.51, "rev-vdW-DF2": 2.33, "PBE0-D3(BJ)": 2.26}, {"member": "amorphous InGaZnO₄", "note": "It's over 3 bonds. M and X stay bonded at 3 of them. A doubt at one of them: With the gas taken from the path's start, the film relaxes to a form 0.72 eV over its first, so energies over the bare film may be too high by as much, and the barrier off by as much.", "r²SCAN+rVV10": 2.19, "r²SCAN": 2.54, "rev-vdW-DF2": 2.49, "PBE0-D3(BJ)": 2.22}], "agreement": {"margin": 0.1, "all methods": {"on_each_member's_sign": {"agree": 2, "disagree": 0}, "on_each_pair's_order": {"agree": 0, "disagree": 0, "too_close_to_tell": 1}}, "r²SCAN against r²SCAN+rVV10": {"on_each_member's_sign": {"agree": 2, "disagree": 0}, "on_each_pair's_order": {"agree": 0, "disagree": 0, "too_close_to_tell": 1}, "mean_difference": 0.35, "mean_absolute_difference_as_percent_of_the_mean_size": 16.1, "mean_absolute_difference_in_changes_between_members_as_percent_of_their_mean_size": null}, "rev-vdW-DF2 against r²SCAN+rVV10": {"on_each_member's_sign": {"agree": 2, "disagree": 0}, "on_each_pair's_order": {"agree": 0, "disagree": 0, "too_close_to_tell": 1}, "mean_difference": 0.235, "mean_absolute_difference_as_percent_of_the_mean_size": 10.8, "mean_absolute_difference_in_changes_between_members_as_percent_of_their_mean_size": null}, "PBE0-D3(BJ) against r²SCAN+rVV10": {"on_each_member's_sign": {"agree": 2, "disagree": 0}, "on_each_pair's_order": {"agree": 0, "disagree": 0, "too_close_to_tell": 1}, "mean_difference": 0.065, "mean_absolute_difference_as_percent_of_the_mean_size": 3.0, "mean_absolute_difference_in_changes_between_members_as_percent_of_their_mean_size": null}}}, {"quantity": "a typical energy of reaction, in eV", "methods_and_checks": ["Plane-wave PAW DFT in VASP 6.6.1, at Γ, in periodic amorphous cells with no surface, which a learned potential quenched or annealed and DFT relaxed. The learned potential PET-MAD searched the bonds, and r²SCAN+rVV10 repeated a few. The other methods are single points at its structures. A molecule H–Y splits across a bond M–X, to give M–Y and X–H. It reacts, with no second one to help it, and energies have no zero-point term. A top is a path's highest saddle, and its barrier counts from the lowest minimum found before it, inside the film. A lowest value is among the few bonds that DFT repeated, and a typical one is a mean over about three near the potential's median. Energies over the free gas include the strain of making room in a cell of fixed volume, which a surface would spare, and which can outweigh the bonds' own energies in a dense film or for a large molecule. At a metal, Y usually ends among several cations, of which M is only one and needn't be the nearest, so a film's different bonds can give much the same products. In a silicate X may have no second Si, so that the reaction there cuts no bridge between two Si. These reactions missed our thin check against measurements: the lowest energies of reaction were about 1.1 eV (530%) too low, the measured ones lay between our lowest and typical ones, and one of three orders was wrong. In small molecules all four functionals put such tops about 0.2 eV (15%) under CCSD(T)'s, so their agreement doesn't bound the error. A typical value is also unsure by about 0.2 eV (11 to 27%), from the choice of bonds. In films with a metal, a harder search moved values by up to 0.4 eV (about half their size), and a large molecule's typical ones by far more."], "members": [{"member": "amorphous Ga₂O₃", "note": "It's over 3 bonds. M and X stay bonded at 2 of them. A doubt at one of them: With the gas taken from the path's start, the film relaxes to a form 0.30 eV over its first, so energies over the bare film may be too high by as much, and the barrier off by as much. A doubt at one of them: With the gas taken from the path's start, the film relaxes to a form 0.30 eV over its first, so energies over the bare film may be too high by as much, and the barrier off by as much.", "r²SCAN+rVV10": 0.97, "r²SCAN": 1.33, "rev-vdW-DF2": 1.1, "PBE0-D3(BJ)": 1.11}, {"member": "amorphous InGaZnO₄", "note": "It's over 3 bonds. M and X stay bonded at 3 of them. A doubt at one of them: With the gas taken from the path's start, the film relaxes to a form 0.72 eV over its first, so energies over the bare film may be too high by as much, and the barrier off by as much.", "r²SCAN+rVV10": 1.76, "r²SCAN": 2.11, "rev-vdW-DF2": 2.03, "PBE0-D3(BJ)": 1.81}], "agreement": {"margin": 0.1, "all methods": {"on_each_member's_sign": {"agree": 2, "disagree": 0}, "on_each_pair's_order": {"agree": 1, "disagree": 0}}, "r²SCAN against r²SCAN+rVV10": {"on_each_member's_sign": {"agree": 2, "disagree": 0}, "on_each_pair's_order": {"agree": 1, "disagree": 0}, "mean_difference": 0.355, "mean_absolute_difference_as_percent_of_the_mean_size": 26.0, "mean_absolute_difference_in_changes_between_members_as_percent_of_their_mean_size": 1.3}, "rev-vdW-DF2 against r²SCAN+rVV10": {"on_each_member's_sign": {"agree": 2, "disagree": 0}, "on_each_pair's_order": {"agree": 1, "disagree": 0}, "mean_difference": 0.2, "mean_absolute_difference_as_percent_of_the_mean_size": 14.7, "mean_absolute_difference_in_changes_between_members_as_percent_of_their_mean_size": 17.7}, "PBE0-D3(BJ) against r²SCAN+rVV10": {"on_each_member's_sign": {"agree": 2, "disagree": 0}, "on_each_pair's_order": {"agree": 1, "disagree": 0}, "mean_difference": 0.095, "mean_absolute_difference_as_percent_of_the_mean_size": 7.0, "mean_absolute_difference_in_changes_between_members_as_percent_of_their_mean_size": 11.4}}}]}